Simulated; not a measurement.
{"formula": "Ca19Ag8N7", "space_group": "Fm-3m", "property": "surface energy and work function", "of": {"face": "(1 1 1)", "terminations": ["N, with Ca6Ag3 at 1.43 Å beneath it as cut", "Ca6Ag3, with 3 N at 1.29 Å beneath it as cut"]}, "method": {"name": "r²SCAN on a slab", "program": "dft", "known_error": "In our r²SCAN tests, work functions were 0.2 eV too low on average and up to 0.7 (37 faces of 16 crystals), and five elements' mean surface energies within 21% of measurement; compounds' are untested."}, "notes": ["The surface stress is rough: in our test on one face of a metal, it went from 0.8 to 1.9 N/m with the mesh and the thickness.", "The cut breaks 19.8 Ca–Ag (3.44 to 3.64 Å) and 3.3 Ca–N (2.39 Å) bonds per nm², for the two new faces together.", "The slab's two sides differ, so its energy and stress are their means, and any pair of numbers is in the order of the terminations.", "The slab is bare and stoichiometric. A learned potential (PET-OMat) chose its cut and starting positions, from which r²SCAN relaxed it, with its middle held. A reconstruction may have been missed, and no other thickness was tried."], "caution": "Some of these results are doubtful; see the notes after them.", "structure": {"cell": {"a": 14.475}, "sites": [["Ca", "4a", 0, 0, 0], ["Ca", "24e", 0.3349, 0, 0], ["Ca", "48h", 0, 0.1648, 0.1648], ["Ag", "32f", 0.3223, 0.3223, 0.3223], ["N", "4b", 0.5, 0.5, 0.5], ["N", "24e", 0.174, 0, 0]], "relaxed_in": "r²SCAN", "starting_structure": "a measured one from the Crystallography Open Database", "slab": {"atoms": 68, "thickness_A": 16.7, "surface_cell": {"a": 10.23, "b": 10.24, "gamma": 120.0}}}, "values": {"mean_surface_energy_J_per_m2": 0.72, "work_function_eV": [3.26, 3.28], "mean_tensile_surface_stress_averaged_over_directions_N_per_m": -0.2, "outer_atoms_move_out_from_slab_middle_A": [{"N": -2.31}, {"Ag": -0.39, "Ca": -0.04}]}, "ground_state": {"method": "r²SCAN", "program": "dft", "energy_above_hull_meV_per_atom": 54, "magnetic_order": "none"}, "notes_on_the_results": {"notes": ["Relaxing forms new Ag–N bonds of 2.14 Å.", "It moves N atoms by up to 2.3 Å, so the values are of a face that has rearranged, and may no longer end as it was cut.", "The remaining notes are on the crystal's structure and ground state.", "Its volume ends 5% smaller than in the measured structure from which it began, which is beyond the usual error."]}, "run_times": {"this_property": ["The learned potential PET-OMat, first guess at the structure, which DFT may not use (34 atoms): 10 s on 4 vCPUs (Intel Xeon).", "The learned potential PET-OMat, screening and relaxations of candidate slabs, 4 runs: from 62 s (at most 112 atoms, 1 face) to 4.3 min (at most 180 atoms, 4 faces) on 16 vCPUs (AMD EPYC), summing to 9.6 min.", "r²SCAN relaxation in a fixed cell, 4 runs (16 k-points, cell with vacuum, 5 steps): from 58 s (68 atoms) to 5.8 min (102 atoms) on 16 vCPUs (AMD EPYC), summing to 13 min.", "r²SCAN single point, 7 runs: from 63 s (68 atoms, 36 k-points, cell with vacuum) to 7.9 min (102 atoms, 36 k-points, cell with vacuum) on 16 vCPUs (AMD EPYC), summing to 24 min.", "Together these used 13 vCPU-hours.", "These runs were for 4 cuts of its faces together."]}}